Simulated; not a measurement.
{"formula": "Na2Hg2IrO6", "space_group": "C2/m", "property": "refractive index and optical absorption", "method": {"name": "r²SCAN by independent particles, moved to HSE06's gap, without excitons, local fields, phonons or spin–orbit coupling", "program": "dft", "known_error": "We have no test on magnets, and in our tests on 54 other crystals with direct gaps over 1.2 eV, it missed the refractive index measured below the gap by 3% on average."}, "notes": ["Spin–orbit coupling, which is left out, may change the gap and this spectrum.", "The onsets share the error of HSE06's gap. In our one test on a magnet of a 4d or 5d metal HSE06's gap was about 2 eV wider than the measured one, and in 44 magnetic insulators of 3d metals it missed by 0.7 eV on average.", "The remaining notes are on the crystal's structure and ground state.", "With spin–orbit coupling a gap in r²SCAN is usually too narrow, so it needn't be nearer the real one than the gap without.", "The magnetic orders were compared without spin–orbit coupling, which is strong on Ir, and can change which is lowest.", "r²SCAN can choose the wrong magnetic order, or give one to a crystal that really has none."], "caution": "Some of these results are doubtful; see the notes after them.", "structure": {"cell": {"a": 5.775, "b": 9.942, "c": 5.861, "beta": 92.13}, "sites": [["Na", "4g", 0, 0.3393, 0], ["Hg", "4h", 0, 0.1539, 0.5], ["Ir", "2a", 0, 0, 0], ["O", "4i", 0.2578, 0, 0.8179], ["O", "8j", 0.1435, 0.1439, 0.1918]], "relaxed_in": "r²SCAN", "starting_structure": "a calculated one from the Alexandria database"}, "values": {"refractive_index_at_long_wavelengths": 2.31, "electronic_permittivity": 5.44, "refractive_index_at_589_nm": 3.11, "refractive_index_at_589_nm_by_polarisation": {"at 18° from b": 2.35, "at 18° from a": 2.54, "along c": 4.45}, "birefringence_at_long_wavelengths": 0.657, "birefringence_at_589_nm": 2.093, "abbe_number": null, "onset_of_direct_absorption_at_1_per_μm_eV": 2.08, "onset_above_band_gap_eV": 0.05, "onset_of_direct_absorption_at_10_per_μm_eV": 2.14, "direct_absorption_at_589_nm_per_μm": 3.7, "efficiency_of_an_ideal_solar_cell_0.5_μm_thick_by_direct_absorption_percent": 18.6}, "ground_state": {"method": "r²SCAN", "program": "dft", "energy_above_hull_meV_per_atom": 26, "magnetic_order": "antiferromagnetic"}, "notes_on_the_results": {"notes": ["Every transition is moved up by 1.24 eV, which makes the least direct gap 2.08 eV, as in HSE06. The band gap in HSE06 is 2.04 eV, and without phonons nothing is absorbed between the two.", "The transition across r²SCAN's least direct gap is forbidden or nearly so: its Kane energy 2|p|²/m is under 0.01 eV. No transition at that point up to 3.0 eV higher has a mean Kane energy of 1 eV. But absorption is strong just above that gap, so the transition across the least direct gap doesn't describe the edge.", "The polarisations' onsets lie close together: their spread, from where one reaches 1 per μm to where all do, is 0.04 eV.", "Up to 9 eV, the mean ε₂, smoothed by 0.1 eV, has 6 peaks, of which the lowest in energy and the most prominent are 3.0 at 2.2 eV, 3.0 at 3.1 eV, 13 at 3.7 eV and 4.3 at 6.2 eV.", "Light of 589 nm lies above the direct gap, so the index there is the real part of a complex one, which we haven't tested and which can change fast with the wavelength. The mean index doesn't rise from 656 nm to 486, where it is 2.61 and 2.19, so it has no Abbe number.", "The mean indices, the absorption, its onsets and the efficiency are from n and k averaged over the three principal polarisations, whose permittivities are the eigenvalues of the complex tensor. The electronic permittivity is the mean of those eigenvalues in the static limit, and so needn't be the mean index squared. At 589 nm the three polarisations have indices of 2.36, 2.54 and 4.45, and coefficients 4πk/λ of 0.48, 1.0 and 9.5 per μm. Where the polarisations differ much, a real film or powder can be far from their mean, depending on its grains' size and orientation.", "Sunlight (AM1.5G) offers 13.7 mA/cm² above the band gap of 2.04 eV, of which a film 500 nm thick on a mirror, with no reflection at its front, absorbs 11.7. With only the radiative loss of a perfect absorber with that gap, a film's efficiency would be 18.6%. That is as uncertain as the absorption near the edge.", "The shift exceeds the gap that it corrects, so the strength of the absorption near the edge is uncertain. Where that absorption is strong, the index is uncertain too, even at long wavelengths. In a magnet one shift for all transitions is crude, and those within an ion's own shell, which colour many such crystals, are missing. If p, d or f levels of Hg and Ir form a band edge, spin–orbit coupling mixes them, which can brighten a weak or forbidden transition, though not one that parity forbids.", "The remaining notes are on the crystal's structure and ground state.", "Without a U, the gap in r²SCAN of a compound with moments on an open d shell can be several times too narrow."]}, "run_times": {"this_property": ["HSE06 single point with band energies (22 atoms, 24 k-points, bands at 4 k-points, spin-polarised): 1.7 min on 16 vCPUs (Intel Xeon).", "r²SCAN single point with independent-particle optics (22 atoms, 120 k-points, 191 bands, k·p interpolation between the k-points, spin-polarised): 2.9 min on 16 vCPUs (Intel Xeon).", "r²SCAN single point with independent-particle optics (22 atoms, 120 k-points, 1 k-point for the optics, 39 empty bands, spin-polarised): 95 s on 16 vCPUs (Intel Xeon).", "Together these used 98 vCPU-minutes."]}}